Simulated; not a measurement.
{"formula": "YAg2Zn5", "space_group": "Immm", "property": "plasma frequency and Fermi velocity", "method": {"name": "r²SCAN", "program": "The DFT code and BoltzTraP2 26.3.1", "known_error": "In our tests on 28 metals, its plasma frequencies missed the measured ones by 13% in the median and were mostly too high, most of all in the magnets Fe and FeSn, at 1.7 and 2.6 times the measured."}, "notes": ["BoltzTraP2 interpolated the bands from 578 irreducible k-points. The sums over the Fermi surface are at 300 K, without spin–orbit coupling. The plasma frequency is Drude's, unscreened. All electrons are taken to have one mean free path λ, which isn't calculated. Correlations that make electrons heavier are left out."], "values": {"plasma_frequency_eV": 5.66, "rms_fermi_velocity_1e5_m_per_s": 7.79, "resistivity_times_mean_free_path_1e-16_ohm_m2": 12.7, "lowest_plasma_frequency_eV": 4.68, "highest_plasma_frequency_eV": 6.51, "resistivity_times_mean_free_path_along_best_axis_1e-16_ohm_m2": 10.1, "resistivity_times_mean_free_path_along_worst_axis_1e-16_ohm_m2": 17.6}, "structure": {"cell": {"a": 3.689, "b": 7.276, "c": 10.507}, "sites": [["Y", "2a", 0, 0, 0], ["Ag", "4j", 0.5, 0, 0.2464], ["Zn", "2d", 0.5, 0, 0.5], ["Zn", "8l", 0, 0.1933, 0.3748]], "relaxed_in": "r²SCAN", "starting_structure": "a calculated one from the Alexandria database"}, "ground_state": {"method": "r²SCAN", "program": "dft", "energy_above_hull_meV_per_atom": 102, "magnetic_order": "none"}, "notes_on_the_results": {"notes": ["The plasma frequency is 6.51 eV along a, 5.64 along c and 4.68 along b, with a root mean square of 5.66. On their own k-mesh, these sums have 0.36 states per eV and atom at the Fermi level.", "The resistivity times λ is 10.1 × 10⁻¹⁶ Ω m² along a, 12.5 along c and 17.6 along b, with a harmonic mean of 12.7."]}, "run_times": {"this_property": ["r²SCAN single point with band energies (8 atoms, 324 k-points, bands at 98 k-points): 21 s on 4 vCPUs (Intel Xeon).", "r²SCAN single point with band energies, 4 runs (8 atoms, 324 k-points): from 7 s (bands at 250 k-points) to 42 s (bands at 320 k-points) on 16 vCPUs, summing to 79 s.", "BoltzTraP2, band interpolation and Boltzmann transport, 3 runs (8 atoms, 6 bands): from 8 s (98 irreducible k-points) to 12 s (578 irreducible k-points) on 4 vCPUs (AMD EPYC), summing to 31 s.", "Together these used 25 vCPU-minutes."]}}